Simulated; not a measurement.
{"material": "amorphous SiO₂/largely crystalline HfO₂ with an oxide layer of 50% P and 50% Tc", "family": "dipole layers between amorphous silica and largely crystalline hafnia", "design": {"dopant": "P", "codopant": "Tc", "share": 50}, "added_cations_1e14_per_cm2": {"P": 3.63, "Tc": 3.63}, "method": "Learned potentials made this structure. NEP89 quenched the two films, and PET-MAD relaxed them, and then, with every mass set to 25 u, melted the middle of the stack at 5000 K, held it at 3200 K for 4.5 ps, cooled it to 1400 K in 9 ps and then to 100 K, and relaxed it. r²SCAN at 500 eV (PAW, Γ point, dipole correction) then relaxed it for up to 12 steps, towards 0.12 eV/Å. Atoms tagged 0 stayed where the potentials put them, and those tagged 2 moved as one body. The undoped stacks' and crystalline oxides' values were calculated beforehand in the DFT code, with the same PAW files. A threshold shift is the vacuum step of a blank, which is the same stack with a layer of HfO₂, less this stack's. In trials with P alone, no chain of bonds joined the silica to the hafnia in 3 of 16 cells. The shift of such a cell is that of two separate faces with the oxide between them, and not of a bonded gate stack. In trials with Tc alone, no chain of bonds joined the silica to the hafnia in 8 of 11 cells. The shift of such a cell is that of two separate faces with the oxide between them, and not of a bonded gate stack.", "check_against_measurements": "This method missed its check: for six elements, differences between mean shifts were 0.32 V off, where 0.25 was allowed and predicting no change gives 0.44. That supports a large change's direction, and not its size. The other quantities are unchecked. No measured shift was compared for P. No measured shift was compared for Tc.", "limits": "There is no silicon channel, gate metal or fixed charge, and the layer was put at the interface by hand. The potentials have no explicit long-range electrostatics. PET-MAD's energies favour large dipoles more than r²SCAN's do, so it probably exaggerates differences between layers. The slab's free faces can set its gap. The melt's height is fixed by an assumed volume for each oxide, which the added thickness mostly repeats.", "note": "This is one small glass. Its step scatters from glass to glass by 0.6 to 1.2 V, depending on the layer, so only the mean of many is a prediction. A state's shares are as the DFT code divides it among the atoms, and another division would give other shares.", "zero_of_the_shifts": "The blank only adds HfO₂ to HfO₂, which should shift nothing, yet its vacuum step lies 0.26 ± 0.05 V from that of the stack with no layer, for an unknown cause. So the zero of these shifts is unsure by about that much, and those from the blank were mostly more negative than the measured ones.", "r2SCAN": {"vacuum_step_hafnia_less_silica_eV": -0.124, "slab_gap_eV": 0.245, "highest_filled_state_shares": {"O": 0.96, "Si": 0.0, "Hf": 0.04, "P": 0.0, "Tc": 0.0}, "lowest_empty_state_shares": {"O": 0.5, "Si": 0.0, "Hf": 0.01, "P": 0.01, "Tc": 0.48}, "threshold_shift_V": -1.435, "largest_force_left_eV_per_angstrom": 0.084, "dopants": {"P": {"effective_coordination_number": 3.95, "oxygen_bond_angstrom": 1.534, "share_of_its_oxygens_on_Si": 0.12, "share_of_its_oxygens_on_Hf": 0.62}, "Tc": {"effective_coordination_number": 3.99, "oxygen_bond_angstrom": 1.736, "share_of_its_oxygens_on_Si": 0.0, "share_of_its_oxygens_on_Hf": 0.33}}, "Si_O_Si_bridges": 47, "oxygens_on_one_Si": 2, "O_O_bonds": 0}, "structure_from_the_learned_potentials": {"cell_angstrom": [10.5, 10.5, 31.0], "elements": "O O Si O O O O Si Si O O Si O O O Si O O Si Si Si O O Si O O O Si O O Si Si O O O O O Si Si O O O Si Si O O Si O O Si O O O O O O O O O Si O Si Si O O O O Si Si O O Si O Hf O Hf O Hf Hf O O Hf Hf O O O O Hf O O O O O O O Hf O Hf O Hf O Hf O O Hf O O Hf O O O Hf O Hf O O O O O Hf O O O Hf O O O O Hf Hf O Hf Hf Hf O O O Hf O O O O O Hf O O O O P Tc Tc O O O P O O O O O O Tc Tc O O O O O O O P P O O O O", "tags": "01110100010100111001001000001100110001001010111011101010000110101111011111221112112122221122211211111212211122222222111112111212122112122221122211111111111111111111111111111111", "positions_angstrom": [[2.293, 9.936, 6.989], [7.763, 0.489, 9.874], [5.256, 7.518, 11.834], [3.159, 5.071, 10.682], [10.026, 10.475, 7.194], [9.506, 6.899, 12.459], [7.614, 9.796, 5.885], [3.198, 8.731, 6.394], [0.568, 2.601, 8.462], [4.084, 1.234, 12.513], [9.346, 1.275, 5.097], [4.031, 10.477, 11.465], [1.461, 1.271, 8.47], [9.196, 4.045, 5.228], [4.992, 2.518, 14.51], [6.548, 6.037, 9.572], [8.086, 0.359, 14.901], [6.15, 9.936, 8.041], [1.002, 10.329, 7.888], [7.152, 3.758, 11.412], [3.392, 6.002, 7.27], [3.493, 7.612, 7.547], [6.806, 7.465, 12.38], [0.441, 7.893, 5.594], [5.853, 1.203, 6.079], [0.282, 7.858, 7.236], [1.754, 5.787, 7.337], [6.083, 5.442, 6.536], [7.965, 6.634, 10.204], [5.046, 0.344, 10.254], [0.398, 6.431, 8.046], [9.341, 2.633, 6.018], [7.778, 4.982, 12.277], [6.633, 4.458, 10.014], [2.081, 8.043, 5.322], [0.166, 2.857, 6.92], [4.703, 9.292, 5.913], [2.383, 4.974, 9.3], [6.062, 10.117, 6.424], [10.09, 9.16, 5.013], [3.418, 3.931, 12.944], [6.029, 2.026, 8.54], [3.101, 5.391, 12.259], [9.2, 10.286, 5.789], [0.835, 9.439, 9.279], [1.49, 3.674, 9.168], [0.927, 9.866, 10.857], [9.614, 5.577, 7.45], [10.174, 0.448, 11.1], [4.536, 2.728, 12.949], [9.722, 2.331, 9.311], [6.267, 6.156, 7.979], [4.263, 6.475, 12.617], [4.55, 5.86, 6.069], [2.452, 10.416, 11.084], [10.116, 6.56, 5.082], [7.469, 5.895, 5.763], [5.995, 3.833, 6.54], [8.076, 2.392, 6.997], [6.262, 0.561, 9.225], [4.584, 9.006, 11.966], [9.087, 5.544, 5.874], [8.998, 1.417, 10.438], [3.85, 4.76, 8.24], [0.834, 8.598, 11.904], [1.632, 6.042, 12.532], [5.381, 6.939, 10.298], [0.56, 7.251, 12.78], [6.465, 2.39, 7.022], [2.918, 4.7, 18.983], [1.076, 6.173, 9.508], [8.056, 6.532, 11.858], [6.754, 1.911, 22.033], [8.115, 0.336, 21.899], [4.612, 0.563, 23.978], [8.104, 1.825, 25.556], [9.509, 1.861, 21.605], [8.767, 6.496, 18.074], [7.895, 3.306, 17.898], [6.35, 2.976, 25.985], [6.611, 4.698, 22.255], [4.733, 9.044, 21.314], [9.85, 4.41, 24.454], [3.271, 1.777, 18.879], [4.611, 5.812, 23.972], [9.856, 0.534, 25.931], [1.1, 0.568, 23.973], [4.606, 7.072, 25.554], [4.434, 3.402, 20.879], [8.876, 8.759, 18.174], [9.859, 8.225, 25.984], [8.107, 8.541, 24.17], [4.608, 8.539, 24.165], [6.449, 9.528, 22.298], [5.799, 4.822, 15.092], [4.604, 1.825, 25.557], [2.342, 1.626, 21.919], [3.543, 5.344, 20.811], [1.047, 0.893, 19.699], [4.619, 3.311, 18.803], [4.776, 0.469, 20.855], [1.101, 1.825, 25.555], [6.916, 7.507, 17.466], [1.1, 3.292, 24.164], [1.103, 7.076, 25.55], [4.825, 6.918, 21.289], [5.822, 3.167, 12.102], [1.054, 4.493, 18.171], [6.36, 0.534, 25.928], [4.603, 3.286, 24.162], [2.853, 5.783, 25.916], [9.856, 9.662, 24.457], [8.099, 5.818, 23.973], [2.852, 4.406, 24.451], [8.101, 3.291, 24.166], [1.095, 5.816, 23.97], [8.99, 1.706, 17.322], [0.253, 6.502, 19.034], [4.438, 6.408, 16.808], [6.601, 5.93, 20.653], [2.58, 4.351, 22.298], [2.854, 8.223, 25.982], [2.887, 9.435, 22.234], [4.513, 1.86, 22.075], [8.075, 6.951, 19.889], [6.354, 5.783, 25.93], [7.289, 5.21, 17.171], [6.354, 8.224, 25.987], [1.238, 10.365, 21.543], [6.359, 9.658, 24.459], [8.111, 0.567, 23.975], [0.942, 3.207, 21.79], [8.132, 3.439, 21.718], [6.352, 4.41, 24.456], [9.573, 4.592, 17.816], [9.851, 2.976, 25.984], [2.854, 0.533, 25.924], [8.105, 7.072, 25.558], [2.852, 2.974, 25.982], [3.377, 9.512, 19.409], [9.902, 9.845, 22.281], [1.106, 8.542, 24.16], [9.85, 5.784, 25.926], [2.857, 9.658, 24.457], [6.673, 10.283, 17.462], [1.462, 8.315, 16.574], [9.548, 2.696, 14.666], [4.54, 3.454, 16.753], [1.857, 1.388, 18.502], [6.023, 6.412, 16.3], [9.331, 1.282, 15.565], [8.241, 2.548, 11.345], [1.228, 2.511, 17.669], [5.968, 8.634, 19.6], [1.313, 7.344, 19.781], [6.194, 7.363, 14.947], [5.332, 5.203, 19.385], [7.902, 4.231, 19.928], [0.745, 7.447, 14.413], [7.858, 10.498, 19.895], [0.719, 3.808, 20.008], [7.32, 9.353, 18.675], [2.842, 9.038, 17.8], [1.341, 5.791, 16.374], [6.35, 2.46, 18.752], [6.898, 2.807, 16.099], [9.731, 7.125, 16.336], [0.24, 0.369, 15.455], [0.856, 8.729, 20.17], [9.836, 4.316, 22.38], [0.702, 7.11, 15.946], [5.581, 3.392, 15.642], [1.968, 0.17, 17.494], [4.213, 9.013, 16.89], [1.888, 6.57, 20.948], [2.487, 7.378, 18.708]]}, "structure_after_r2SCAN": {"cell_angstrom": [10.5, 10.5, 31.0], "elements": "O O Si O O O O Si Si O O Si O O O Si O O Si Si Si O O Si O O O Si O O Si Si O O O O O Si Si O O O Si Si O O Si O O Si O O O O O O O O O Si O Si Si O O O O Si Si O O Si O Hf O Hf O Hf Hf O O Hf Hf O O O O Hf O O O O O O O Hf O Hf O Hf O Hf O O Hf O O Hf O O O Hf O Hf O O O O O Hf O O O Hf O O O O Hf Hf O Hf Hf Hf O O O Hf O O O O O Hf O O O O P Tc Tc O O O P O O O O O O Tc Tc O O O O O O O P P O O O O", "tags": "01110100010100111001001000001100110001001010111011101010000110101111011111221112112122221122211211111212211122222222111112111212122112122221122211111111111111111111111111111111", "positions_angstrom": [[2.293, 9.936, 6.989], [7.761, 0.498, 9.86], [5.222, 7.57, 11.827], [3.129, 5.204, 10.646], [10.026, 10.475, 7.194], [9.466, 6.95, 12.376], [7.614, 9.796, 5.885], [3.198, 8.731, 6.394], [0.568, 2.601, 8.462], [4.076, 1.295, 12.537], [9.346, 1.275, 5.097], [4.019, 10.539, 11.477], [1.461, 1.271, 8.47], [9.196, 4.045, 5.228], [4.796, 2.815, 14.53], [6.5, 6.064, 9.574], [7.586, 0.951, 14.881], [6.15, 9.936, 8.041], [1.002, 10.329, 7.888], [7.099, 3.794, 11.411], [3.392, 6.002, 7.27], [3.493, 7.612, 7.547], [6.771, 7.496, 12.375], [0.441, 7.893, 5.594], [5.853, 1.203, 6.079], [0.282, 7.858, 7.236], [1.754, 5.787, 7.337], [6.083, 5.442, 6.536], [7.918, 6.661, 10.18], [5.045, 0.386, 10.268], [0.398, 6.431, 8.046], [9.341, 2.633, 6.018], [7.741, 5.019, 12.259], [6.571, 4.486, 10.015], [2.081, 8.043, 5.322], [0.166, 2.857, 6.92], [4.703, 9.292, 5.913], [2.359, 4.991, 9.284], [6.062, 10.117, 6.424], [10.09, 9.16, 5.013], [3.295, 3.986, 12.837], [6.029, 2.026, 8.54], [3.038, 5.481, 12.225], [9.2, 10.286, 5.789], [0.838, 9.454, 9.276], [1.5, 3.667, 9.171], [0.922, 9.938, 10.836], [9.614, 5.577, 7.45], [10.166, 0.507, 11.078], [4.45, 2.825, 12.933], [9.71, 2.361, 9.301], [6.267, 6.156, 7.979], [4.218, 6.532, 12.593], [4.55, 5.86, 6.069], [2.442, 10.494, 11.075], [10.116, 6.56, 5.082], [7.469, 5.895, 5.763], [5.995, 3.833, 6.54], [8.076, 2.392, 6.997], [6.256, 0.566, 9.226], [4.553, 9.06, 11.964], [9.087, 5.544, 5.874], [8.97, 1.456, 10.422], [3.85, 4.76, 8.24], [0.807, 8.67, 11.857], [1.585, 6.146, 12.554], [5.348, 6.993, 10.287], [0.492, 7.342, 12.723], [6.465, 2.39, 7.022], [2.507, 5.194, 18.947], [1.035, 6.165, 9.505], [8.008, 6.565, 11.827], [6.289, 2.342, 22.021], [7.69, 0.784, 21.88], [4.161, 1.023, 23.95], [7.653, 2.285, 25.529], [9.055, 2.304, 21.584], [8.35, 7.074, 17.965], [7.51, 3.848, 17.92], [5.899, 3.436, 25.958], [6.14, 5.137, 22.225], [4.323, 9.486, 21.36], [9.399, 4.871, 24.427], [2.839, 2.212, 18.791], [4.16, 6.273, 23.945], [9.406, 0.995, 25.903], [0.65, 1.028, 23.946], [4.155, 7.533, 25.526], [3.943, 3.823, 20.823], [8.4, 9.307, 18.039], [9.409, 8.686, 25.956], [7.656, 9.001, 24.143], [4.158, 9.0, 24.138], [6.025, 9.971, 22.268], [5.359, 5.252, 15.057], [4.154, 2.285, 25.529], [1.893, 2.108, 21.931], [3.149, 5.815, 20.792], [0.618, 1.413, 19.705], [4.189, 3.769, 18.766], [4.271, 0.894, 20.84], [0.651, 2.286, 25.528], [6.45, 8.09, 17.25], [0.65, 3.752, 24.137], [0.652, 7.536, 25.523], [4.447, 7.393, 21.226], [5.769, 3.236, 12.126], [0.626, 4.986, 18.204], [5.91, 0.995, 25.901], [4.153, 3.747, 24.134], [2.402, 6.243, 25.888], [9.406, 10.123, 24.43], [7.649, 6.279, 23.946], [2.402, 4.866, 24.424], [7.65, 3.752, 24.139], [0.644, 6.276, 23.943], [8.604, 2.242, 17.317], [-0.186, 7.074, 19.007], [4.023, 6.868, 16.8], [6.219, 6.352, 20.615], [2.144, 4.854, 22.264], [2.403, 8.683, 25.954], [2.435, 9.894, 22.191], [4.092, 2.315, 22.058], [7.581, 7.456, 19.734], [5.904, 6.243, 25.902], [6.854, 5.752, 17.161], [5.903, 8.685, 25.96], [0.789, 10.873, 21.587], [5.909, 10.118, 24.432], [7.661, 1.028, 23.948], [0.525, 3.715, 21.803], [7.68, 3.873, 21.747], [5.902, 4.87, 24.429], [9.148, 5.16, 17.819], [9.401, 3.437, 25.956], [2.403, 0.994, 25.897], [7.655, 7.533, 25.53], [2.402, 3.435, 25.954], [3.1, 9.971, 19.154], [9.445, 10.285, 22.257], [0.655, 9.003, 24.132], [9.4, 6.244, 25.898], [2.406, 10.119, 24.429], [6.2, 10.887, 17.444], [1.145, 8.745, 16.418], [9.199, 3.186, 14.66], [4.148, 3.834, 16.696], [1.394, 1.891, 18.494], [5.579, 6.904, 16.207], [8.882, 1.791, 15.559], [8.182, 2.58, 11.315], [0.772, 3.01, 17.664], [5.532, 9.19, 19.527], [0.914, 7.887, 19.715], [5.587, 7.787, 14.788], [4.912, 5.636, 19.388], [7.492, 4.703, 19.963], [0.554, 7.67, 14.332], [7.444, 11.029, 19.84], [0.291, 4.322, 20.016], [6.864, 9.918, 18.617], [2.378, 9.571, 17.661], [0.979, 6.217, 16.408], [5.942, 2.988, 18.733], [6.582, 3.354, 16.117], [9.398, 7.612, 16.208], [-0.274, 0.78, 15.453], [0.519, 9.292, 20.099], [9.384, 4.759, 22.359], [0.369, 7.494, 15.866], [5.231, 3.818, 15.628], [1.443, 0.648, 17.47], [3.68, 9.578, 16.642], [1.534, 7.109, 20.853], [2.039, 7.916, 18.589]]}, "run_times": ["melt and quench of 2 cells with the learned potential PET-MAD, 64 runs (176 atoms): 3,109 to 8,227 s each on 4 vCPUs (AMD EPYC, Intel Xeon).", "r²SCAN relaxation, 126 runs (176 atoms): 161 to 2,006 s each on 16 vCPUs (AMD EPYC, Intel Xeon).", "HSE06 single point, 3 runs (176 atoms): 823 to 1,023 s each on 16 vCPUs (AMD EPYC)."]}